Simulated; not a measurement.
{"formula": "Sc4NiRu3", "space_group": "P4/mmm", "property": "magnetic moments under pressure", "method": {"name": "r²SCAN, from cells of slightly less and more volume with the shape and atoms relaxed, at 0 K", "program": "dft", "known_error": "In our tests of r²SCAN on three strongly magnetic metals, the net moment's fall with pressure was within 12% of the measured one in two of them, but three times too small in YFe₂, and in 29 crystals whose d ln m/d ln V was 1 or more, another meta-GGA found no magnetic order in half, and typically differed by a factor of two in the rest."}, "caution": "The crystal's structure or ground state is in some doubt; see the notes after the results.", "structure": {"cell": {"a": 4.497, "c": 6.368}, "sites": [["Sc", "4i", 0, 0.5, 0.2516], ["Ni", "1a", 0, 0, 0], ["Ru", "1b", 0, 0, 0.5], ["Ru", "1c", 0.5, 0.5, 0], ["Ru", "1d", 0.5, 0.5, 0.5]], "relaxed_in": "r²SCAN", "starting_structure": "a calculated one from the Alexandria database"}, "values": {"log_moment_slope_with_log_volume": 4.53, "hydrostatic_bulk_modulus_GPa": 141}, "ground_state": {"method": "r²SCAN", "program": "dft", "energy_above_hull_meV_per_atom": 0, "magnetic_order": "antiferromagnetic"}, "notes_on_the_results": {"notes": ["With 2% less and more volume (steps of 0.02 in ln V), and the shape and atoms relaxed, in the same magnetic order, the pressure changes by +2.95 and −2.71 GPa, which is a bulk modulus of 141 GPa. Each 1% of volume changes a by 0.33% and c by 0.34%.", "The integral of the spin density's size, which is 0.09 μB per atom, changes by −9.08% when squeezed and by +9.02% when stretched, so d ln m/d ln V is 4.53.", "The remaining notes are on the crystal's structure and ground state.", "DFT often gives a metal weak moments that the real one lacks, so this one's may not be real."]}, "run_times": {"this_property": ["r²SCAN relaxation in a fixed cell, 5 runs (16 atoms, 320 k-points, spin-polarised): from 28 s (1 step) to 60 s (3 steps) on 16 vCPUs (AMD EPYC), summing to 3.5 min."]}}